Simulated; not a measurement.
{"formula": "La3Ag4Si4", "space_group": "Immm", "property": "plasma frequency and Fermi velocity", "method": {"name": "r²SCAN", "program": "The DFT code and BoltzTraP2 26.3.1", "known_error": "In our tests on 28 metals, its plasma frequencies missed the measured ones by 13% in the median and were mostly too high, most of all in the magnets Fe and FeSn, at 1.7 and 2.6 times the measured."}, "notes": ["BoltzTraP2 interpolated the bands from 965 irreducible k-points. The sums over the Fermi surface are at 300 K, without spin–orbit coupling. The plasma frequency is Drude's, unscreened. All electrons are taken to have one mean free path λ, which isn't calculated. Correlations that make electrons heavier are left out."], "values": {"plasma_frequency_eV": 2.61, "rms_fermi_velocity_1e5_m_per_s": 4.5, "resistivity_times_mean_free_path_1e-16_ohm_m2": 35.2, "lowest_plasma_frequency_eV": 1.93, "highest_plasma_frequency_eV": 3.4, "resistivity_times_mean_free_path_along_best_axis_1e-16_ohm_m2": 22.6, "resistivity_times_mean_free_path_along_worst_axis_1e-16_ohm_m2": 61.7}, "structure": {"cell": {"a": 4.491, "b": 7.112, "c": 14.81}, "sites": [["La", "2a", 0, 0, 0], ["La", "4j", 0.5, 0, 0.3692], ["Ag", "8l", 0, 0.3068, 0.3345], ["Si", "4h", 0, 0.1706, 0.5], ["Si", "4i", 0, 0, 0.2155]], "relaxed_in": "r²SCAN", "starting_structure": "a calculated one from the Open Quantum Materials Database"}, "ground_state": {"method": "r²SCAN", "program": "dft", "energy_above_hull_meV_per_atom": 41, "magnetic_order": "none"}, "notes_on_the_results": {"notes": ["The plasma frequency is 3.40 eV along a, 2.28 along b and 1.93 along c, with a root mean square of 2.61. On their own k-mesh, these sums have 0.28 states per eV and atom at the Fermi level.", "The resistivity times λ is 22.6 × 10⁻¹⁶ Ω m² along a, 40.5 along b and 61.7 along c, with a harmonic mean of 35.2."]}, "run_times": {"this_property": ["r²SCAN single point with band energies, 7 runs (11 atoms, 192 k-points): from 12 s (bands at 77 k-points) to 34 s (bands at 965 k-points) on 16 vCPUs (AMD EPYC), summing to 2.3 min.", "BoltzTraP2, band interpolation and Boltzmann transport, 4 runs (11 atoms, 5 bands): from 2 s (77 irreducible k-points) to 6 s (965 irreducible k-points) on 4 vCPUs (AMD EPYC), summing to 14 s.", "Together these used 38 vCPU-minutes."]}}